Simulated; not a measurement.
{"formula": "Fe2AsTe3", "space_group": "Pm", "property": "magnetic moments under pressure", "method": {"name": "r²SCAN, from cells of slightly less and more volume with the shape and atoms relaxed, at 0 K", "program": "dft", "known_error": "In our tests of r²SCAN on three strongly magnetic metals, the net moment's fall with pressure was within 12% of the measured one in two of them, but three times too small in YFe₂, and in 29 crystals whose d ln m/d ln V was 1 or more, another meta-GGA found no magnetic order in half, and typically differed by a factor of two in the rest."}, "notes": ["The values leave out spin–orbit coupling.", "The remaining notes are on the crystal's structure and ground state.", "r²SCAN can give a metal moments that are too large, or that the real one lacks, and can choose the wrong order."], "structure": {"cell": {"a": 5.206, "b": 3.783, "c": 6.19, "beta": 90.5}, "sites": [["Fe", "1a", 0, 0, 0], ["Fe", "1b", 0.4781, 0.5, 0.4842], ["As", "1a", 0.2081, 0, 0.3459], ["Te", "1a", 0.7947, 0, 0.6218], ["Te", "1b", 0.2741, 0.5, 0.8567], ["Te", "1b", 0.7192, 0.5, 0.1302]], "relaxed_in": "r²SCAN", "starting_structure": "a calculated one from the Open Quantum Materials Database"}, "values": {"log_moment_slope_with_log_volume": 4.87, "hydrostatic_bulk_modulus_GPa": 80.7}, "ground_state": {"method": "r²SCAN", "program": "dft", "energy_above_hull_meV_per_atom": 67, "magnetic_order": "ferrimagnetic"}, "notes_on_the_results": {"notes": ["With 2% less and more volume (steps of 0.02 in ln V), and the shape and atoms relaxed, in the same magnetic order, the pressure changes by +1.64 and −1.59 GPa, which is a bulk modulus of 80.7 GPa. Each 1% of volume changes a by 0.29%, b by 0.44% and c by 0.27%, and the angles too.", "The integral of the spin density's size, which is 0.42 μB per atom, changes by −9.64% when squeezed and by +9.83% when stretched, so d ln m/d ln V is 4.87. The net moment changes by −0.047 and +0.010 μB per formula unit."]}, "run_times": {"this_property": ["r²SCAN relaxation in a fixed cell, 9 runs (6 atoms, 704 k-points, spin-polarised): from 31 s to 2.5 min (both of those: 3 steps) on 16 vCPUs, summing to 14 min."]}}